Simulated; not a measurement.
{"material": "amorphous SiO₂/largely crystalline HfO₂ with an oxide layer of 75% Ge and 25% Po", "family": "dipole layers between amorphous silica and largely crystalline hafnia", "design": {"dopant": "Po", "codopant": "Ge", "share": 75}, "added_cations_1e14_per_cm2": {"Ge": 5.44, "Po": 1.81}, "method": "Learned potentials made this structure. NEP89 quenched the two films, and PET-MAD relaxed them, and then, with every mass set to 25 u, melted the middle of the stack at 5000 K, held it at 3200 K for 4.5 ps, cooled it to 1400 K in 9 ps and then to 100 K, and relaxed it. r²SCAN at 500 eV (PAW, Γ point, dipole correction) then relaxed it for up to 12 steps, towards 0.12 eV/Å. Atoms tagged 0 stayed where the potentials put them, and those tagged 2 moved as one body. The undoped stacks' and crystalline oxides' values were calculated beforehand in the DFT code, with the same PAW files. A threshold shift is the vacuum step of a blank, which is the same stack with a layer of HfO₂, less this stack's.", "check_against_measurements": "This method missed its check: for six elements, differences between mean shifts were 0.32 V off, where 0.25 was allowed and predicting no change gives 0.44. That supports a large change's direction, and not its size. The other quantities are unchecked. No measured shift was compared for Ge. No measured shift was compared for Po.", "limits": "There is no silicon channel, gate metal or fixed charge, and the layer was put at the interface by hand. The potentials have no explicit long-range electrostatics. PET-MAD's energies favour large dipoles more than r²SCAN's do, so it probably exaggerates differences between layers. The slab's free faces can set its gap. The melt's height is fixed by an assumed volume for each oxide, which the added thickness mostly repeats.", "note": "This is one small glass. Its step scatters from glass to glass by 0.6 to 1.2 V, depending on the layer, so only the mean of many is a prediction. A state's shares are as the DFT code divides it among the atoms, and another division would give other shares.", "zero_of_the_shifts": "The blank only adds HfO₂ to HfO₂, which should shift nothing, yet its vacuum step lies 0.26 ± 0.05 V from that of the stack with no layer, for an unknown cause. So the zero of these shifts is unsure by about that much, and those from the blank were mostly more negative than the measured ones.", "threshold_shift_of_all_cells_V": {"mean": -0.609, "standard_error": 0.074, "cells": 126, "mean_from_the_stack_with_no_layer": -0.348}, "r2SCAN": {"vacuum_step_hafnia_less_silica_eV": -2.091, "slab_gap_eV": 3.791, "highest_filled_state_shares": {"O": 0.87, "Si": 0.02, "Hf": 0.0, "Po": 0.1, "Ge": 0.01}, "lowest_empty_state_shares": {"O": 0.41, "Si": 0.0, "Hf": 0.52, "Po": 0.01, "Ge": 0.07}, "threshold_shift_V": 0.796, "largest_force_left_eV_per_angstrom": 0.03, "dopants": {"Ge": {"effective_coordination_number": 4.26, "oxygen_bond_angstrom": 1.798, "share_of_its_oxygens_on_Si": 0.1, "share_of_its_oxygens_on_Hf": 0.65}, "Po": {"effective_coordination_number": 3.83, "oxygen_bond_angstrom": 2.079, "share_of_its_oxygens_on_Si": 0.62, "share_of_its_oxygens_on_Hf": 0.12}}, "Si_O_Si_bridges": 43, "oxygens_on_one_Si": 10, "O_O_bonds": 0}, "structure_from_the_learned_potentials": {"cell_angstrom": [10.5, 10.5, 29.0], "elements": "O O Si O O O O Si O O O Si O O O Si O Si Si O O O O O O O Si O Si Si O O O Si O O Si O Si O Si O O O O Si O O Si O Si O O O O Si O O Si O O Si Si O O Si Si O Si Si O O O O Hf O O O O O O O O O Hf Hf O Hf Hf O O Hf O Hf O O O Hf O Hf Hf O O O O O O Hf Hf O O O Hf Hf O O Hf O Hf O O Hf O O O Hf O O O O Hf Hf O Hf O O O Hf O O O O Hf Hf O O O O O O O O O O Po Ge Ge Ge Ge Ge Po O O O O O O Ge", "tags": "100010011000011001001011001001101010111110011001111100111000010011110011221211122212221211122112112121212221221112121211222212211112221121112121111111111111111111111111", "positions_angstrom": [[6.284, 9.234, 9.802], [10.329, 9.98, 5.359], [3.38, 1.358, 6.062], [6.757, 5.049, 8.256], [0.744, 9.459, 9.858], [6.169, 8.656, 5.559], [4.841, 9.188, 7.741], [1.968, 4.86, 12.807], [4.908, 4.241, 12.451], [3.032, 5.545, 5.134], [8.821, 7.913, 5.435], [7.364, 7.682, 6.102], [7.902, 3.769, 6.287], [7.642, 7.282, 10.337], [8.798, 4.341, 15.432], [0.332, 0.782, 6.177], [10.494, 8.426, 7.467], [4.142, 2.132, 9.034], [10.331, 9.633, 8.556], [9.469, 2.91, 8.283], [9.34, 4.574, 10.418], [4.723, 3.605, 8.883], [5.016, 5.715, 10.222], [5.243, 0.98, 9.342], [10.488, 4.592, 6.579], [1.016, 7.548, 5.168], [10.25, 3.557, 9.57], [3.54, 8.05, 5.796], [9.413, 3.357, 6.722], [4.648, 5.711, 11.815], [9.399, 7.133, 16.349], [0.295, 0.471, 7.781], [0.396, 2.428, 10.538], [10.304, 8.426, 5.837], [3.051, 5.871, 12.077], [1.853, 0.997, 5.742], [2.93, 9.869, 11.628], [5.772, 6.816, 12.322], [1.856, 2.19, 11.234], [7.085, 3.546, 13.594], [7.738, 3.168, 15.033], [9.912, 2.078, 5.855], [6.963, 6.157, 5.799], [6.691, 3.724, 10.736], [0.948, 4.536, 9.045], [3.625, 4.202, 5.9], [1.872, 6.428, 7.299], [4.075, 10.05, 12.765], [7.565, 8.438, 9.2], [3.654, 9.608, 10.183], [5.881, 4.525, 9.536], [8.459, 1.733, 14.893], [3.558, 1.579, 7.669], [3.666, 2.724, 5.21], [5.81, 1.708, 12.226], [4.935, 9.887, 9.219], [2.99, 2.244, 10.118], [4.324, 0.111, 5.595], [2.386, 6.914, 5.816], [5.187, 4.408, 6.267], [7.48, 7.823, 7.702], [7.344, 7.12, 11.954], [4.714, 9.126, 6.14], [2.556, 3.998, 7.123], [7.879, 8.432, 12.762], [9.721, 5.672, 11.55], [6.187, 3.272, 12.264], [1.932, 0.67, 11.797], [6.7, 4.818, 6.644], [1.29, 4.928, 7.535], [10.26, 7.091, 10.929], [8.783, 9.522, 9.136], [6.385, 5.704, 23.802], [1.135, 8.458, 22.041], [2.837, 3.612, 18.352], [1.127, 5.73, 21.85], [2.039, 5.067, 14.397], [4.68, 5.89, 14.722], [6.54, 5.618, 16.746], [4.639, 8.46, 22.03], [4.638, 0.485, 21.845], [6.386, 0.454, 23.797], [9.867, 9.755, 20.162], [2.883, 5.706, 23.796], [9.888, 9.578, 22.339], [8.134, 1.741, 23.434], [3.037, 7.021, 19.705], [8.134, 6.99, 23.432], [1.027, 0.544, 19.684], [1.382, 2.146, 18.502], [2.169, 3.297, 12.364], [4.635, 1.743, 23.428], [4.634, 3.209, 22.039], [4.773, 0.511, 19.601], [6.609, 1.853, 19.409], [9.885, 8.143, 23.866], [7.523, 6.769, 14.805], [8.258, 0.731, 19.687], [6.383, 8.145, 23.853], [8.119, 5.852, 19.776], [4.635, 6.995, 23.423], [1.008, 4.63, 18.175], [6.383, 2.895, 23.863], [2.878, 0.07, 20.203], [1.131, 3.206, 22.038], [9.882, 5.701, 23.802], [8.141, 8.455, 22.041], [10.039, 3.242, 18.6], [9.88, 4.325, 22.332], [9.882, 2.893, 23.859], [6.505, 9.902, 20.196], [8.522, 4.702, 18.055], [7.72, 0.672, 16.416], [2.882, 4.326, 22.332], [8.238, 9.828, 18.155], [2.888, 8.145, 23.853], [2.736, 8.396, 17.831], [9.888, 0.452, 23.811], [9.857, 8.364, 18.505], [1.014, 7.292, 18.241], [2.882, 2.894, 23.859], [2.888, 9.577, 22.328], [8.141, 0.479, 21.854], [4.636, 5.73, 21.846], [9.866, 7.046, 20.062], [1.133, 1.741, 23.431], [2.89, 0.453, 23.795], [4.6, 4.902, 18.685], [5.766, 0.565, 14.989], [8.834, 1.762, 17.824], [6.108, 3.509, 18.294], [6.385, 4.326, 22.333], [8.132, 3.202, 22.039], [1.132, 6.992, 23.43], [9.862, 4.532, 20.212], [3.309, 9.724, 16.401], [8.132, 5.729, 21.85], [1.12, 5.943, 19.732], [6.042, 7.004, 19.876], [9.892, 1.871, 20.115], [1.13, 0.483, 21.85], [2.949, 6.865, 16.611], [6.392, 9.578, 22.328], [6.44, 8.619, 18.55], [5.459, 8.597, 14.593], [10.316, 7.983, 13.819], [6.681, 4.408, 20.106], [5.488, 7.977, 16.878], [4.41, 9.139, 18.881], [1.982, 8.636, 12.108], [3.35, 4.015, 16.516], [2.669, 4.474, 20.243], [8.015, 7.361, 18.451], [8.278, 9.529, 15.434], [10.478, 8.897, 11.818], [3.208, 5.484, 15.599], [5.863, 6.911, 15.473], [4.972, 9.681, 15.973], [4.522, 6.12, 19.971], [8.296, 5.699, 16.428], [6.046, 10.302, 13.083], [5.933, 10.46, 17.367], [4.355, 2.256, 18.571], [0.425, 5.133, 12.447], [1.044, 9.714, 18.173], [6.763, 2.845, 16.4], [8.331, 5.886, 12.353], [8.833, 8.035, 14.71]]}, "structure_after_r2SCAN": {"cell_angstrom": [10.5, 10.5, 29.0], "elements": "O O Si O O O O Si O O O Si O O O Si O Si Si O O O O O O O Si O Si Si O O O Si O O Si O Si O Si O O O O Si O O Si O Si O O O O Si O O Si O O Si Si O O Si Si O Si Si O O O O Hf O O O O O O O O O Hf Hf O Hf Hf O O Hf O Hf O O O Hf O Hf Hf O O O O O O Hf Hf O O O Hf Hf O O Hf O Hf O O Hf O O O Hf O O O O Hf Hf O Hf O O O Hf O O O O Hf Hf O O O O O O O O O O Po Ge Ge Ge Ge Ge Po O O O O O O Ge", "tags": "100010011000011001001011001001101010111110011001111100111000010011110011221211122212221211122112112121212221221112121211222212211112221121112121111111111111111111111111", "positions_angstrom": [[6.301, 9.224, 9.814], [10.329, 9.98, 5.359], [3.38, 1.358, 6.062], [6.757, 5.049, 8.256], [0.781, 9.474, 9.825], [6.169, 8.656, 5.559], [4.841, 9.188, 7.741], [2.031, 4.856, 12.783], [4.999, 4.187, 12.401], [3.032, 5.545, 5.134], [8.821, 7.913, 5.435], [7.364, 7.682, 6.102], [7.902, 3.769, 6.287], [7.684, 7.258, 10.295], [8.961, 4.336, 15.285], [0.332, 0.782, 6.177], [10.494, 8.426, 7.467], [4.17, 2.121, 9.023], [10.331, 9.633, 8.556], [9.469, 2.91, 8.283], [9.375, 4.558, 10.414], [4.723, 3.605, 8.883], [5.053, 5.71, 10.214], [5.299, 0.984, 9.295], [10.488, 4.592, 6.579], [1.016, 7.548, 5.168], [10.274, 3.54, 9.56], [3.54, 8.05, 5.796], [9.413, 3.357, 6.722], [4.732, 5.68, 11.813], [9.527, 7.131, 16.214], [0.295, 0.471, 7.781], [0.435, 2.411, 10.518], [10.304, 8.426, 5.837], [3.14, 5.846, 12.079], [1.853, 0.997, 5.742], [2.979, 9.895, 11.624], [5.864, 6.79, 12.292], [1.886, 2.178, 11.23], [7.234, 3.565, 13.471], [7.908, 3.161, 14.882], [9.912, 2.078, 5.855], [6.963, 6.157, 5.799], [6.76, 3.718, 10.662], [0.969, 4.522, 9.044], [3.625, 4.202, 5.9], [1.872, 6.428, 7.299], [4.136, 10.143, 12.729], [7.583, 8.435, 9.191], [3.694, 9.648, 10.176], [5.894, 4.518, 9.516], [8.622, 1.724, 14.738], [3.558, 1.579, 7.669], [3.666, 2.724, 5.21], [6.014, 1.665, 12.154], [4.968, 9.894, 9.204], [3.052, 2.195, 10.146], [4.324, 0.111, 5.595], [2.386, 6.914, 5.816], [5.187, 4.408, 6.267], [7.48, 7.823, 7.702], [7.424, 7.114, 11.911], [4.714, 9.126, 6.14], [2.556, 3.998, 7.123], [7.946, 8.451, 12.686], [9.804, 5.685, 11.494], [6.298, 3.244, 12.183], [1.933, 0.659, 11.805], [6.7, 4.818, 6.644], [1.29, 4.928, 7.535], [10.333, 7.095, 10.853], [8.795, 9.526, 9.155], [6.558, 5.713, 23.615], [1.308, 8.467, 21.855], [3.0, 3.595, 18.18], [1.3, 5.74, 21.664], [2.099, 5.093, 14.375], [4.818, 5.844, 14.576], [6.672, 5.587, 16.61], [4.812, 8.469, 21.843], [4.811, 0.494, 21.658], [6.559, 0.463, 23.611], [10.03, 9.765, 19.98], [3.056, 5.715, 23.609], [10.061, 9.587, 22.152], [8.307, 1.75, 23.248], [3.185, 7.023, 19.554], [8.307, 6.999, 23.245], [1.193, 0.545, 19.501], [1.544, 2.137, 18.323], [2.207, 3.288, 12.356], [4.808, 1.752, 23.242], [4.807, 3.218, 21.853], [4.955, 0.504, 19.37], [6.78, 1.863, 19.233], [10.058, 8.152, 23.68], [7.648, 6.753, 14.691], [8.425, 0.741, 19.512], [6.556, 8.154, 23.667], [8.295, 5.846, 19.599], [4.808, 7.004, 23.237], [1.187, 4.627, 17.986], [6.556, 2.904, 23.676], [3.052, 0.086, 19.989], [1.304, 3.215, 21.852], [10.055, 5.71, 23.615], [8.314, 8.464, 21.855], [10.218, 3.233, 18.42], [10.053, 4.334, 22.145], [10.055, 2.902, 23.673], [6.681, 9.916, 20.02], [8.702, 4.71, 17.884], [7.854, 0.678, 16.255], [3.055, 4.335, 22.145], [8.398, 9.833, 17.978], [3.062, 8.154, 23.666], [2.896, 8.4, 17.693], [10.062, 0.462, 23.624], [10.024, 8.358, 18.319], [1.175, 7.279, 18.04], [3.056, 2.903, 23.672], [3.061, 9.586, 22.141], [8.314, 0.488, 21.667], [4.809, 5.739, 21.66], [10.043, 7.051, 19.879], [1.306, 1.75, 23.244], [3.063, 0.462, 23.609], [4.75, 4.906, 18.514], [5.954, 0.507, 14.861], [9.001, 1.77, 17.652], [6.258, 3.52, 18.115], [6.558, 4.335, 22.147], [8.305, 3.211, 21.852], [1.305, 7.001, 23.244], [10.041, 4.537, 20.028], [3.469, 9.707, 16.263], [8.306, 5.738, 21.663], [1.283, 5.942, 19.542], [6.2, 6.994, 19.703], [10.058, 1.885, 19.944], [1.304, 0.492, 21.663], [3.234, 6.831, 16.538], [6.565, 9.587, 22.142], [6.617, 8.607, 18.411], [5.528, 8.552, 14.43], [10.427, 7.984, 13.731], [6.842, 4.417, 19.92], [5.732, 8.011, 16.707], [4.579, 9.095, 18.732], [2.068, 8.626, 12.065], [3.561, 3.968, 16.353], [2.841, 4.477, 20.062], [8.184, 7.36, 18.302], [8.369, 9.521, 15.29], [10.591, 8.88, 11.75], [3.366, 5.46, 15.49], [5.981, 6.894, 15.32], [5.134, 9.66, 15.842], [4.676, 6.117, 19.797], [8.43, 5.689, 16.272], [6.121, 10.243, 12.946], [6.053, 10.493, 17.273], [4.521, 2.259, 18.393], [0.506, 5.162, 12.4], [1.204, 9.711, 18.008], [6.928, 2.827, 16.234], [8.435, 5.916, 12.324], [8.942, 8.033, 14.594]]}, "run_times": ["melt and quench of 2 cells with the learned potential PET-MAD, 64 runs (168 atoms): 3,401 to 5,595 s each on 4 vCPUs (AMD EPYC, Intel Xeon).", "r²SCAN relaxation, 128 runs (168 atoms): 415 to 2,333 s each on 16 vCPUs (AMD EPYC, Intel Xeon).", "HSE06 single point, 4 runs (168 atoms): 967 to 1,011 s each on 16 vCPUs (AMD EPYC)."]}